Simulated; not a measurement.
{"subject": "Segregation of P in place of Si to the Σ3 (112)[1-10] symmetric tilt boundary of CoSi2 (fluorite)", "series": ["Guests in place of Si at the Σ3 (112)[1-10] symmetric tilt boundary of CoSi2 (fluorite), in which the guest changes", "P in place of Si at the grain boundaries of CoSi2 (fluorite), in which the boundary changes"], "method": "Plane-wave PAW r²SCAN, at a cutoff of 510 eV, with no spin–orbit coupling, zero-point energy or entropy. The periodic cell has 198 sites and one guest for every 1.04 nm² of the boundary, 9.2 Å from its images. Its size is fixed, and its second boundary, whose atoms are held, is 12.1 Å away. The learned potential PET-MAD proposed forms at the boundary from 91 starts. r²SCAN relaxed 11 of those forms, mostly the likeliest to be lowest. The perfect crystal, in a cell of 96 sites, was searched likewise. Throughout, the perfect crystal included, the guest replaces one Si atom. It may prefer another sort of site, which isn't compared here. A guest beside a vacancy wasn't tried, and a large one may lie lower there. Relaxations ran to 0.015 eV/Å, looser than the program's default, on 4 k-points with a Gaussian smearing of 0.25 eV. Each energy is a single point on 24 k-points, at a smearing of 0.15 eV, with a search for lower electronic states, extrapolated to no smearing. In those the program solves a few k-points and interpolates to the rest, which isn't its default, and the search's trials take a coarser mesh. The other cells' meshes are about as dense. The other methods are such single points on r²SCAN's lowest structures, scaled to their own volume of CoSi2: PBEsol (390 eV, lengths × 0.9993) and RPBE (390 eV, lengths × 1.0144). Neighbours are an element's atoms up to 1.25 times as far as its nearest. A segregation energy is a form's energy less that of the guest's lowest form in the perfect crystal, so a negative one means that the boundary binds it. Whether the guest would dissolve or precipitate isn't tested.", "known_errors": "In our tests on 6 cases in conducting compounds, twice the area moved the lowest segregation energy by 0.03 eV on average (3% of the mean size, and at most 0.05 eV), and the change in the work of separation by 0.02 eV on average (2% of the mean size, and at most 0.03 eV). Harder searches on other potentials found a form over 0.05 eV lower, in the bulk or at the boundary, in 1 of 20 random cases, and on the faces in 1 of 20. The wider cells were of NiAl, RuAl and TiN, the searches were in those, ZrN and TaN, and neither had a silicide or an antisite. ", "lab_check": "Too few measurements could be compared to pass or fail our segregation energies in conducting compounds. Against the only one, a loosely measured free energy in NiAl, r²SCAN bound the guest too strongly, by 438% of the measured size.", "clean_boundary": {"method": "r²SCAN", "crystal": "fluorite", "sigma": 3, "disorientation_deg": 60.0, "energy_J_m2": 0.712, "excess_volume_A": 0.14, "work_of_separation_J_m2": 3.52, "roomiest_hole_radius_A": 2.33, "roomiest_hole_radius_in_the_bulk_A": 2.3, "repeat_in_coincidence_cells": 1, "found_by": "A search of 869 trials on interatomic potentials, ranked by the learned PET-MAD, varied the grains' slide, the boundary's number of atoms and its repeat, at the crystal's composition. r²SCAN relaxed the lowest candidates, and this is the lowest of those that ended soundly, or the simplest that ties with it."}, "in_the_perfect_crystal": [{"form": "in place of Si", "r²SCAN": {"site_without_the_guest": {"neighbours": "4 Co at a mean 2.30 Å and 6 Si at a mean 2.66 Å", "Voronoi_volume_A3": 13.5}, "guest_to_neighbours_A": {"Co": [2.23, 2.23, 2.24, 2.24], "Si": [2.69, 2.69, 2.69, 2.7, 2.7, 2.7]}, "guest_Voronoi_volume_A3": 13.3, "largest_move_of_the_host_A": 0.07, "guest_Bader_charge_e": -0.36}}], "at_the_boundary": [{"form": "in place of Si, 1.2 Å from the plane", "such_places_per_nm2": 2.89, "r²SCAN": {"site_without_the_guest": {"neighbours": "4 Co at a mean 2.30 Å and 6 Si at a mean 2.71 Å", "Voronoi_volume_A3": 13.7}, "guest_to_neighbours_A": {"Co": [2.16, 2.24, 2.25, 2.25], "Si": [2.56, 2.56, 2.59, 2.6, 3.12, 3.12]}, "guest_Voronoi_volume_A3": 13.2, "largest_move_of_the_host_A": 0.13, "guest_Bader_charge_e": -0.47, "segregation_energy_eV": -0.02}}, {"form": "in place of Si, 1.0 Å from the plane", "such_places_per_nm2": 2.89, "r²SCAN": {"site_without_the_guest": {"neighbours": "4 Co at a mean 2.40 Å and 6 Si at a mean 2.68 Å", "Voronoi_volume_A3": 14.1}, "guest_to_neighbours_A": {"Co": [2.2, 2.22, 2.23], "Si": [2.36, 2.7, 2.77, 2.78, 2.84, 2.85]}, "guest_Voronoi_volume_A3": 14.1, "largest_move_of_the_host_A": 0.16, "guest_Bader_charge_e": -0.53, "segregation_energy_eV": 0.0}}, {"form": "in place of Si, 1.4 Å from the plane", "such_places_per_nm2": 2.89, "r²SCAN": {"site_without_the_guest": {"neighbours": "3 Co at a mean 2.26 Å and 6 Si at a mean 2.57 Å", "Voronoi_volume_A3": 13.3}, "guest_to_neighbours_A": {"Co": [2.19, 2.19, 2.25], "Si": [2.37, 2.63, 2.63, 2.67, 2.67, 2.67]}, "guest_Voronoi_volume_A3": 13.3, "largest_move_of_the_host_A": 0.09, "guest_Bader_charge_e": -0.73, "segregation_energy_eV": 0.01}}, {"form": "in place of Si, 2.2 Å from the plane", "such_places_per_nm2": 2.89, "r²SCAN": {"site_without_the_guest": {"neighbours": "4 Co at a mean 2.30 Å and 6 Si at a mean 2.66 Å", "Voronoi_volume_A3": 13.4}, "guest_to_neighbours_A": {"Co": [2.2, 2.2, 2.2, 2.28], "Si": [2.54, 2.68, 2.68, 2.71, 2.78, 2.79]}, "guest_Voronoi_volume_A3": 13.1, "largest_move_of_the_host_A": 0.13, "guest_Bader_charge_e": -0.35, "segregation_energy_eV": 0.04}}, {"form": "in place of Si, 3.3 Å from the plane", "such_places_per_nm2": 2.89, "r²SCAN": {"site_without_the_guest": {"neighbours": "4 Co at a mean 2.30 Å and 6 Si at a mean 2.64 Å", "Voronoi_volume_A3": 13.3}, "guest_to_neighbours_A": {"Co": [2.18, 2.24, 2.24, 2.27], "Si": [2.64, 2.67, 2.69, 2.69, 2.71, 2.71]}, "guest_Voronoi_volume_A3": 13.2, "largest_move_of_the_host_A": 0.11, "guest_Bader_charge_e": -0.35, "segregation_energy_eV": 0.05}}, {"form": "in place of Si, 2.4 Å from the plane", "such_places_per_nm2": 2.89, "r²SCAN": {"site_without_the_guest": {"neighbours": "4 Co at a mean 2.29 Å and 6 Si at a mean 2.70 Å", "Voronoi_volume_A3": 13.5}, "guest_to_neighbours_A": {"Co": [2.2, 2.2, 2.21, 2.24], "Si": [2.63, 2.64, 2.64, 2.64, 2.64, 3.26]}, "guest_Voronoi_volume_A3": 13.0, "largest_move_of_the_host_A": 0.14, "guest_Bader_charge_e": -0.39, "segregation_energy_eV": 0.06}}, {"form": "in place of Si, on the plane (the roomiest site)", "such_places_per_nm2": 2.89, "r²SCAN": {"site_without_the_guest": {"neighbours": "3 Co at a mean 2.29 Å and 5 Si at a mean 2.64 Å", "Voronoi_volume_A3": 15.8}, "guest_to_neighbours_A": {"Co": [2.16, 2.2, 2.25], "Si": [2.5, 2.62, 2.63, 2.82, 2.83]}, "guest_Voronoi_volume_A3": 15.3, "largest_move_of_the_host_A": 0.13, "guest_Bader_charge_e": -0.46, "segregation_energy_eV": 0.12}}, {"form": "in place of Si, 0.1 Å from the plane (the tightest site)", "such_places_per_nm2": 2.89, "r²SCAN": {"site_without_the_guest": {"neighbours": "5 Co at a mean 2.35 Å and 6 Si at a mean 2.77 Å", "Voronoi_volume_A3": 13.2}, "guest_to_neighbours_A": {"Co": [2.26, 2.28, 2.28, 2.3, 2.3], "Si": [2.66, 2.66, 2.67, 2.79, 3.04, 3.05]}, "guest_Voronoi_volume_A3": 12.9, "largest_move_of_the_host_A": 0.17, "guest_Bader_charge_e": -0.41, "segregation_energy_eV": 0.13}}], "lowest_form": {"segregation_energy_eV": {"r²SCAN": -0.02, "PBEsol": -0.05, "RPBE": -0.03}, "agreement": "In r²SCAN, PBEsol and RPBE the value is within 0.05 eV of zero."}, "cohesion": {"method": "The cell is parted at the weakest cut that was found for the clean boundary (others may be as weak) by 13 Å of vacuum, with a dipole correction, and relaxed. The change in the work of separation is the guest's energy on the faces less that in its lowest form at the boundary (Rice and Wang's measure), so a positive one strengthens it and a negative one embrittles it. This is ideal brittle parting, with no plasticity, and it matters only as far as the guest gathers there. r²SCAN relaxed 6 of the potential's forms on the faces.", "lab_check": "Too few measurements could be compared to pass or fail our changes to cohesion in conducting compounds. r²SCAN had the right sign for 0 of 2 guests that mechanical tests find to strengthen NiAl's boundaries, or for 2 of 2 with the guest left where the cut finds it. No other compound was checked.", "doubts": ["Some of these results are doubtful; see the notes after them."], "with_the_guest_in_its_lowest_form_on_or_just_under_either_face": {"form": "in the outermost plane of a face that ends in Co and Si, with one Si site left empty on the other face", "r²SCAN": {"site_without_the_guest": {"neighbours": "2 Co at a mean 2.21 Å and 3 Si at a mean 2.56 Å"}, "guest_to_neighbours_A": {"Co": [2.24, 2.26], "Si": [2.48, 2.48, 2.71]}, "largest_move_of_the_host_A": 0.17, "guest_Bader_charge_e": -0.63, "change_in_work_function_eV": 0.14, "segregation_energy_eV": -0.76}, "change_in_work_of_separation_eV_per_guest": {"r²SCAN": -0.73, "PBEsol": -0.58, "RPBE": -0.72}, "at_this_coverage": {"r²SCAN": {"J_m2": -0.11, "percent_of_the_clean_work": -3.2}}, "agreement": "The methods agree on the sign. In r²SCAN, PBEsol and RPBE it lowers the work of separation of the boundary. They span 0.15 eV, or 21% of the largest."}, "with_the_guest_left_where_that_cut_finds_it": "the same form", "notes_on_the_results": {"doubts": ["So its faces are metastable, and the value of a guest that disturbs them is unsure by up to about 0.9 eV."]}}, "structure": {"about": "The lowest form at the boundary, relaxed in r²SCAN, in Å, from the guest outwards. The boundary is normal to z.", "cell": [[11.276, 0.0, 0.0], [0.0, 9.207, 0.0], [0.0, 0.0, 24.144]], "atoms": "P 0.00 0.00 0.00; Co 0.00 -0.78 2.01; Co 0.00 2.23 -0.07; Co -1.81 -0.36 -1.28; Co 1.81 -0.36 -1.28; Si 1.90 -1.47 0.90; Si -1.90 -1.47 0.90; Si 0.00 0.61 -2.52; Si 0.00 1.56 2.08; Si -1.89 2.03 -1.42; Si 1.89 2.03 -1.42; Si 1.88 -2.77 -1.25; Si -1.88 -2.78 -1.25; Si 0.00 -3.07 1.97; Si -1.88 0.02 3.13; Si 1.88 0.02 3.13; Si -1.87 3.10 0.98; Si 1.87 3.10 0.98; Si -3.76 0.02 -0.03; Si 3.76 0.02 -0.03; Co 0.00 2.95 -2.41; Si -1.87 -0.84 -3.59; Si 1.87 -0.84 -3.58; Co 1.87 -3.78 0.76; Co -1.87 -3.78 0.76; Co -1.88 2.33 3.12; Co 1.88 2.33 3.12; Co -3.76 -0.78 2.03; Co 3.76 -0.78 2.03; Co -3.75 2.33 -0.08; Co 3.75 2.33 -0.08; Si 0.00 -1.51 4.19; Si -3.75 0.56 -2.47; Si 3.75 0.56 -2.47; Si -3.76 1.56 2.05; Si 3.76 1.56 2.05; Si 0.00 4.55 -0.26; Co 0.00 -0.06 -4.66; Si 0.00 -3.98 -2.59; Co -1.88 -3.13 -3.47; Co 1.87 -3.13 -3.47; Si 0.00 2.24 -4.63; Si 0.00 -2.37 -4.64; Si 0.00 3.09 4.21; Si 3.76 -3.07 1.97; Si -3.76 -3.07 1.97; Co 3.77 2.94 -2.42; Co -3.77 2.94 -2.42; Si 1.88 3.71 -3.54; Si -1.88 3.71 -3.53; Co 0.00 -3.82 4.13; Co -1.88 -0.75 5.30; Co 1.88 -0.75 5.30; Si -1.88 -4.56 3.02; Si 1.88 -4.56 3.02; Co -5.64 -0.41 -1.34; Si -1.88 1.56 5.29; Si 1.88 1.56 5.29; Si -3.76 -1.52 4.20; Si 3.76 -1.52 4.20; Si -5.64 -1.46 0.87; Si 3.76 -4.60 -0.26; Si -3.76 -4.60 -0.26; Co -3.75 -0.06 -4.65; Co 3.75 -0.06 -4.65; Si 3.76 -3.98 -2.60; Si -3.76 -3.98 -2.60; Si -1.88 0.71 -5.75; Si 1.88 0.71 -5.75; Si 5.64 1.98 -1.37; Si -1.88 -3.05 5.22; Si 1.88 -3.05 5.22; Si -3.76 2.23 -4.62; Si 3.76 2.23 -4.62; Si 0.00 0.02 6.39; Si 5.64 -2.80 -1.23; Si 3.75 -2.37 -4.63; Si -3.76 -2.37 -4.63; Si -3.76 3.09 4.20; Si 3.76 3.09 4.20; Si -5.64 0.02 3.13; Si 5.64 3.09 0.98; Co -1.88 3.01 -5.69; Co 1.88 3.01 -5.69; Si -5.64 -0.83 -3.62; Co -3.76 -3.82 4.13; Co 3.76 -3.82 4.13; Co 0.00 2.31 6.38; Co 5.64 -3.79 0.77; Co -5.64 2.33 3.12; Si 0.00 -0.83 -6.84; Si -1.88 -3.89 -5.69; Si 1.88 -3.89 -5.69; Co 5.64 -3.11 -3.46; Si -3.76 0.02 6.39; Si 3.76 0.02 6.39; Co 0.00 -3.13 -6.78; Si 5.64 3.71 -3.54; Co -3.76 2.31 6.38; Co 3.76 2.31 6.38; Si 0.00 3.78 -6.78; Co -5.64 -0.75 5.30; Si 0.00 -4.59 6.31; Si -1.87 -1.51 7.44; Si 1.88 -1.51 7.44; Si -3.75 -0.82 -6.83; Si 3.76 -0.82 -6.83; Si -5.64 -4.56 3.03; Si -5.64 1.56 5.29; Si -5.64 0.71 -5.74; Co -1.88 -0.06 -7.93; Co 1.88 -0.06 -7.93; Si -5.64 -3.05 5.22; Si -1.88 3.10 7.45; Si 1.88 3.10 7.45; Co -3.76 -3.13 -6.77; Co 3.76 -3.13 -6.77; Si -1.88 2.24 -7.87; Si 1.88 2.24 -7.87; Si -1.88 -2.36 -7.87; Si 1.88 -2.36 -7.87; Co -1.87 -3.82 7.39; Co 1.88 -3.82 7.39; Co -5.64 3.02 -5.69; Si -3.76 3.78 -6.78; Si 3.76 3.78 -6.78; Co 0.00 -0.76 8.62; Si -3.75 -4.59 6.31; Si 3.76 -4.59 6.31; Si 0.00 1.63 8.54; Si -5.64 -3.89 -5.69; Si 0.01 -3.04 8.43; Si 0.00 0.69 -9.04; Co -3.75 -0.76 8.62; Co 0.00 3.00 -8.94; Co 3.76 -0.76 8.62; Si -5.63 -1.51 7.44; Si -3.75 1.63 8.54; Si 3.76 1.63 8.54; Si -1.88 0.11 9.48; Si 1.88 0.11 9.48; Si -3.75 -3.04 8.43; Si 3.76 -3.04 8.43; Co -5.63 -0.06 -7.92; Si 0.00 -3.89 -8.95; Si -3.76 0.69 -9.03; Si 3.76 0.69 -9.03; Si -5.64 3.10 7.45; Si -5.63 2.24 -7.87; Si -5.63 -2.36 -7.87; Co -5.63 -3.82 7.39; Co -1.88 2.40 9.66; Co 1.88 2.40 9.66; Co -3.76 3.00 -8.94; Co 3.76 3.00 -8.94; Si -1.88 -0.80 -10.10; Si 1.88 -0.81 -10.10; Si -3.76 -3.89 -8.94; Si 3.76 -3.89 -8.94; Co -1.88 -3.09 -10.04; Co 1.88 -3.09 -10.04; Si -1.88 -4.44 9.57; Si 1.88 -4.44 9.57; Si -1.88 3.78 -10.02; Si 1.88 3.78 -10.02; Si 0.00 -1.05 10.85; Si -5.63 0.11 9.48; Si 0.00 3.38 10.70; Co 0.00 -3.44 10.71; Co 0.00 -0.09 -11.29; Si 0.00 2.24 -11.08; Co -5.63 2.40 9.66; Si 0.00 -2.42 -11.20; Si -3.76 -1.05 10.85; Si 3.76 -1.05 10.85; Si -5.64 -0.80 -10.09; Si -3.76 3.38 10.70; Si 3.76 3.38 10.70; Co -3.76 -3.44 10.71; Co 3.76 -3.44 10.71; Co -3.76 -0.08 -11.29; Co 3.76 -0.08 -11.29; Si -3.75 2.24 -11.08; Si 3.76 2.24 -11.08; Co -5.64 -3.09 -10.04; Si -5.63 -4.44 9.57; Si -1.88 0.73 11.82; Si 1.88 0.73 11.82; Si -3.76 -2.42 -11.20; Si 3.76 -2.42 -11.20; Si -5.63 3.78 -10.02; Co -1.88 3.01 12.00; Co 1.88 3.01 12.00; Si -1.88 -3.89 12.03; Si 1.88 -3.89 12.03; Si -5.63 0.73 11.82; Co -5.63 3.01 12.00; Si -5.63 -3.89 12.03"}, "run_times": ["relaxations with the learned potential PET-MAD, which propose the guest's sites, 3 runs (96 to 198 atoms): 45 to 505 s each on 16 vCPUs (AMD EPYC, Intel Xeon).", "r²SCAN relaxation, 15 runs (96 to 198 atoms): 68 to 1,341 s each on 8 vCPUs (AMD EPYC, Intel Xeon).", "r²SCAN single point, with a search for lower electronic states, in the DFT code, 2 runs (96 atoms): 477 to 519 s each on 8 vCPUs (AMD EPYC).", "PBEsol stresses of the perfect crystal, for its lattice, in the DFT code (3 atoms): 6 s on 16 vCPUs (AMD EPYC).", "PBEsol single point, with a search for lower electronic states, in the DFT code, 2 runs (96 atoms): 176 to 190 s each on 8 vCPUs (AMD EPYC).", "RPBE stresses of the perfect crystal, for its lattice, in the DFT code (3 atoms): 6 s on 16 vCPUs (AMD EPYC).", "RPBE single point, with a search for lower electronic states, in the DFT code, 2 runs (96 atoms): 163 to 179 s each on 8 vCPUs (AMD EPYC).", "r²SCAN single point, with a search for lower electronic states, in the DFT code (198 atoms): 947 s on 16 vCPUs (AMD EPYC).", "r²SCAN single point, with a search for lower electronic states, in the DFT code, 10 runs (198 atoms): 43 to 94 s each on one H100.", "PBEsol single point, with a search for lower electronic states, in the DFT code, 2 runs (198 atoms): 25 to 33 s each on one H100.", "PBEsol single point, with a search for lower electronic states, in the DFT code, 2 runs (198 atoms): 26 to 36 s each on one H200.", "RPBE single point, with a search for lower electronic states, in the DFT code, 2 runs (198 atoms): 29 to 35 s each on one H100.", "RPBE single point, with a search for lower electronic states, in the DFT code, 2 runs (198 atoms): 25 to 41 s each on one H200.", "r²SCAN relaxation (198 atoms): 17 s on one H200.", "r²SCAN relaxation, 8 runs (198 atoms): 13 to 21 s each on one H100.", "r²SCAN single point, with a search for lower electronic states, in the DFT code (198 atoms): 78 s on one H200."]}